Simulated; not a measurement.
{"property": "formation energy and charge levels of a defect in a 2D semiconductor or insulator", "host": "monolayer WSe₂ (2H)", "formula": "WSe2", "defect": "an adatom of Cl", "symbol": "Cl_ad", "series": ["Adatoms on monolayer WSe₂, with what is put in changing", "Monolayers with Cl as an adatom, with the host changing", "Cl_ad in monolayer WSe₂, with the biaxial strain changing"], "method": "Plane-wave PAW DFT in our DFT code, on a free-standing monolayer that repeats only in its plane, with no symmetry and no vibrations. r²SCAN+rVV10 made 78 rough relaxations in a cell of 48 sites at one k-point, from different sites, remade bonds, random moves and net spins, and from the lowest neutral shapes among 120 relaxations in the learned potential PET-MAD and in another. r²SCAN+rVV10 relaxed the lowest few at each charge in the main cell of 108 sites at Γ, and HSE06, which has no dispersion here, relaxed the lowest few of those, and each charge's shape at the next. r²SCAN+rVV10 also tried HSE06's lowest. rev-vdW-DF2 relaxed only r²SCAN+rVV10's lowest, or failing that HSE06's. Each of these three functionals has its own lattice, which is held. Forces were brought under 0.025 eV/Å. The charges from −2 to +2 were tried. The screened hybrid is a single point on HSE06's structure. It is r²SCAN with a share of exact exchange that follows the sheet's calculated screening, from 6% at short range to 100% at long range. Spin–orbit coupling is only in the values that name it, which are single points with any moment along the normal. Each listed charge's lowest state in the main cell was tested by our DFT code's search for lower electronic states. A charged cell is corrected to a lone defect by our own form of the dielectric-slab correction (after Komsa and others, Phys. Rev. X 4, 031044), with r²SCAN+rVV10's static polarisabilities and the far atoms' potentials.", "lab_check_and_known_error": "This kind missed its lab check for levels, sites and ionisation energies, and passed it for the type of doping. The levels were measured by tunnelling in Mo and W dichalcogenides on substrates, while these sheets are free, and are themselves uncertain by 0.1 to 0.35 eV. With spin–orbit shifts added, HSE06's one-electron levels missed 21 measured depths by 0.30 eV on average (14% of the gap, against a mark of 10%), mostly by being shallower, and ordered 87% of clearly different pairs rightly. Its charge transition levels missed 12 by 0.29 eV (15%), the screened hybrid's by 0.27 (14%), and both ordered only 55% rightly. HSE06 had the measured type of doping in 24 of 26 cases, and the site, shape or spin in 10 of 14, some of them measured on thicker crystals, and two hosts' ionisation energies missed by 3% on average. Before doubtful measurements were set aside those were 25 of 29, 10 of 15 and, for three hosts, 6%. No formation energy was checked against a measurement. In r²SCAN+rVV10, and mostly in Mo and W dichalcogenides, a cell about twice as large moved formation energies and levels by 0.02 eV on average (under 1% of the mean energy or gap), though a shallow carrier's can move by 0.2. In that functional VASP repeated 49 formation energies to 0.02 eV on average (0.7% of their mean size), and 99 levels to under 0.01 eV (0.3% of the gap). In 59 cases from across this kind, a search with three times the starts found an HSE06 state that was over 0.1 eV lower (4% of a typical gap) at 10 of 195 charges, by up to 0.85 eV, though at none in a Mo or W dichalcogenide.", "definitions": "A defect counts as named while its guests stay near their sites and no other atom leaves its own by most of a bond. Other defects of the same atoms, such as swaps, weren't searched in full. Charge transition levels are thermodynamic, between the lowest shapes and spins found at each charge, and include the weakly screened energy of charging a sheet in vacuum. Of the band gaps, only the screened hybrid's and G₀W₀'s have that energy too, so a level just beyond another method's edge (a negative depth) can be inside a free sheet's gap. The screened hybrid's depths can be a few tenths of an eV too large, as its gap is mostly wider than G₀W₀'s and lacks spin–orbit coupling. A substrate or a dielectric would narrow the gap, and make donors and acceptors shallower. A carrier spreads over the cell if its mean weight on the outer half of the atoms is over 60% of that on all. A charge that is only such a carrier isn't counted, and a method that doesn't hold a charge has no value for its levels. A defect that is positive at mid-gap acts as a donor, and one that is negative as an acceptor, while a neutral one may still be a deep trap. There two charges are given where a level lies within 0.1 eV, and a neutral defect's spread carrier counts as given up. The screening length is 2π times the in-plane polarisability. One-electron levels are Kohn–Sham eigenvalues above that method's valence band, aligned by the far atoms with no charge correction. They're among the ten bands on either side of the last filled one, less those that spread over the cell. Without spin or spin–orbit coupling each holds two electrons. HSE06's solid reservoirs have r²SCAN+rVV10's cells, which are scaled to its own minimum unless they hold layers, chains or molecules. In a limit that is rich in one of the host's elements, the monolayer sets the other's, and no further compound is considered. A method in which the monolayer is unstable against its elements has no such limits. Heights count from the bent sheet, and nearest atoms are in Å from the defect's middle, with z along the normal. Moments are Hirshfeld's. A small v is a vacancy.", "notes": ["Cl_ad(0) ended with another shape in rev-vdW-DF2 than it started with.", "At the charge +2, r²SCAN+rVV10 didn't hold a further hole at the defect.", "At the charge -2, r²SCAN+rVV10 didn't hold a further electron at the defect.", "In the screened hybrid the charge +1 is stable over less than 0.15 eV, which is within the method's error."], "host_values": {"lattice_constants_Å": {"HSE06": [3.287], "r²SCAN+rVV10": [3.299], "rev-vdW-DF2": [3.304]}, "bonds_in_HSE06_Å": {"W–Se": [2.52]}, "band_gap_eV": {"HSE06": 2.08, "screened hybrid": 2.58, "r²SCAN+rVV10": 1.7, "rev-vdW-DF2": 1.6, "r²SCAN+rVV10 with spin–orbit coupling": 1.41, "G₀W₀ from r²SCAN, on HSE06's structure": 2.35}, "valence_band_from_the_vacuum_eV": {"HSE06": -5.47, "screened hybrid": -5.77, "r²SCAN+rVV10": -5.34, "rev-vdW-DF2": -5.31, "r²SCAN+rVV10 with spin–orbit coupling": -5.09}, "static_screening_length_in_r²SCAN+rVV10_Å": 44.1, "formation_energy_eV_per_formula_unit": {"HSE06": -1.94, "r²SCAN+rVV10": -1.62, "rev-vdW-DF2": -1.48}}, "formation_energy_when_neutral_eV": {"from Cl₂ gas": {"HSE06": 0.62, "r²SCAN+rVV10": 0.33, "rev-vdW-DF2": 0.27}}, "energy_released_as_the_free_neutral_atom_joins_the_sheet_eV": {"HSE06": 0.68, "r²SCAN+rVV10": 0.98, "rev-vdW-DF2": 1.14}, "charge_with_the_Fermi_level_at_mid_gap": {"HSE06": "-1", "screened hybrid": "-1", "r²SCAN+rVV10": "-1", "rev-vdW-DF2": "-1"}, "charges_stable_within_the_gap": {"HSE06": [0, -1], "screened hybrid": [1, 0, -1]}, "charge_transition_levels": [{"transition": "(+1/0)", "from_the_vacuum_eV": {"HSE06": -5.58, "screened hybrid": -5.64, "r²SCAN+rVV10": -5.61, "rev-vdW-DF2": -5.66, "r²SCAN+rVV10 with spin–orbit coupling": -5.59}, "above_the_valence_band_eV": {"HSE06": -0.11, "screened hybrid": 0.12, "r²SCAN+rVV10": -0.26, "rev-vdW-DF2": -0.35, "r²SCAN+rVV10 with spin–orbit coupling": -0.51}, "below_the_conduction_band_eV": {"HSE06": 2.18, "screened hybrid": 2.45, "r²SCAN+rVV10": 1.96, "rev-vdW-DF2": 1.95, "r²SCAN+rVV10 with spin–orbit coupling": 1.92}}, {"transition": "(0/-1)", "from_the_vacuum_eV": {"HSE06": -4.67, "screened hybrid": -4.71, "r²SCAN+rVV10": -4.72, "rev-vdW-DF2": -4.8, "r²SCAN+rVV10 with spin–orbit coupling": -4.71}, "above_the_valence_band_eV": {"HSE06": 0.8, "screened hybrid": 1.06, "r²SCAN+rVV10": 0.62, "rev-vdW-DF2": 0.51, "r²SCAN+rVV10 with spin–orbit coupling": 0.38}, "below_the_conduction_band_eV": {"HSE06": 1.28, "screened hybrid": 1.52, "r²SCAN+rVV10": 1.08, "rev-vdW-DF2": 1.09, "r²SCAN+rVV10 with spin–orbit coupling": 1.03}}], "agreement_of_the_methods": "HSE06, r²SCAN+rVV10 and rev-vdW-DF2 agree on the sign of the formation energy from the elements, and span 0.35 eV, or 56% of the largest. HSE06, screened hybrid, r²SCAN+rVV10 and rev-vdW-DF2 agree on its charge at mid-gap. From the vacuum, the 4 functionals' (+1/0) levels span 0.08 eV, or 4% of HSE06's gap. From the vacuum, the 4 functionals' (0/-1) levels span 0.13 eV, or 6% of HSE06's gap.", "states": [{"charge": 1, "method": "HSE06", "net_spin_μB": 0, "structure": "One Cl lies 1.98 Å beyond the sheet's outer plane of atoms, in line with a site of Se along the normal, with 1 Se at 2.17 Å.", "Bader_charges_e": ["Cl -0.28"], "one_electron_levels_in_the_gap_eV": {"HSE06": ["1.05: empty, 43% on Se, 30% on W, 28% on Cl"], "r²SCAN+rVV10 with spin–orbit coupling": ["0.31 (×2): empty"]}, "charge_correction_eV": 0.76, "nearest_atoms": ["Cl 0.00 0.00 3.65", "Se 0.00 0.00 1.48", "Se -1.67 -2.88 1.69", "Se -3.33 0.00 1.69", "Se 1.67 -2.88 1.69", "Se -1.66 2.89 1.69", "Se 1.66 2.89 1.69", "Se 3.33 0.00 1.69"]}, {"charge": 0, "method": "HSE06", "net_spin_μB": 1, "structure": "One Cl lies 2.51 Å beyond the sheet's outer plane of atoms, in line with a site of Se along the normal, with 1 Se at 2.58 Å.", "largest_moments_μB": ["Cl 0.50", "Se 0.20", "W 0.06"], "Bader_charges_e": ["Cl -0.39"], "one_electron_levels_in_the_gap_eV": {"HSE06": ["0.88: down, empty, 44% on Cl, 32% on Se, 24% on W"], "r²SCAN+rVV10 with spin–orbit coupling": ["0.23: empty"]}, "nearest_atoms": ["Cl 0.00 0.00 4.17", "Se -0.25 0.13 1.61", "Se 3.05 0.13 1.67", "Se 1.40 -2.72 1.67", "Se 1.40 2.99 1.67", "Se -1.90 -2.72 1.67"]}, {"charge": -1, "method": "HSE06", "net_spin_μB": 0, "structure": "One Cl lies 2.51 Å beyond the sheet's outer plane of atoms, in a hollow, with 3 Se at 3.13 Å. No covalent bond's length joins the Cl to the sheet.", "Bader_charges_e": ["Cl -0.76"], "one_electron_levels_in_the_gap_eV": {"HSE06": ["0.00: filled, 82% on Cl, 10% on Se, 8% on W", "0.25: filled, 47% on Cl, 30% on W, 22% on Se"], "r²SCAN+rVV10 with spin–orbit coupling": ["0.00 (×2): filled", "0.14 (×2): filled"]}, "charge_correction_eV": 0.99, "nearest_atoms": ["Cl 0.00 0.00 4.18", "Se 1.64 0.94 1.69", "Se -1.64 0.94 1.69", "Se 0.00 -1.90 1.69", "Se 0.00 3.78 1.67", "Se 3.28 -1.90 1.67", "Se -3.29 -1.90 1.67", "W 0.00 1.88 0.02", "W 1.63 -0.95 0.02", "W -1.64 -0.95 0.02"], "next_states_found": [{"higher_by_eV": {"HSE06": 0.12}, "net_spin_μB": 0, "structure": "One Cl lies 2.65 Å beyond the sheet's outer plane of atoms, in line with a site of W along the normal, with 3 Se at 3.23 Å. No covalent bond's length joins the Cl to the sheet."}]}], "run_times": ["r²SCAN+rVV10 single point in our DFT code (48 atoms): 18 s on 4 vCPUs (AMD EPYC).", "r²SCAN+rVV10 rough relaxations of the search, up to eight in turn, in our DFT code, 16 runs (49 atoms): 63 to 6,932 s each on 4 vCPUs (AMD EPYC, Intel Xeon).", "relaxations with a learned potential, and not DFT (49 atoms): 7 s on one shared H100.", "relaxations with the learned potential PET-MAD, and not DFT (49 atoms): 59 s on 16 vCPUs (Intel Xeon).", "r²SCAN+rVV10 single point in our DFT code, 5 runs (108 to 109 atoms): 34 to 65 s each on 16 vCPUs (AMD EPYC).", "r²SCAN+rVV10 relaxation in our DFT code, 7 runs (109 atoms): 42 to 4,401 s each on 16 vCPUs (AMD EPYC, Intel Xeon).", "HSE06 single point in our DFT code (108 atoms): 14 s on one H200.", "HSE06 relaxation in our DFT code, 10 runs (109 atoms): 133 to 1,157 s each on 16 vCPUs (AMD EPYC, Intel Xeon).", "HSE06 search for a lower electronic state in our DFT code, 2 runs (109 atoms): 1,418 to 1,487 s each on 16 vCPUs (AMD EPYC).", "r²SCAN+rVV10 search for a lower electronic state in our DFT code, 3 runs (109 atoms): 159 to 293 s each on 16 vCPUs (AMD EPYC).", "screened hybrid single point in our DFT code (108 atoms): 24 s on one H100.", "screened hybrid single point with a search for a lower electronic state in our DFT code, 3 runs (109 atoms): 43 to 86 s each on one H200.", "rev-vdW-DF2 single point in our DFT code (108 atoms): 27 s on 16 vCPUs (AMD EPYC).", "rev-vdW-DF2 relaxation with a search for a lower electronic state in our DFT code, 3 runs (109 atoms): 52 to 273 s each on 16 vCPUs (AMD EPYC).", "r²SCAN+rVV10 spin–orbit single point in our DFT code (108 atoms): 14 s on one H100.", "r²SCAN+rVV10 spin–orbit single point with a search for a lower electronic state in our DFT code, 3 runs (109 atoms): 18 to 30 s each on one H200.", "HSE06 search for a lower electronic state in our DFT code (109 atoms): 37 s on one H200."]}